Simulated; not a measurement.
{"formula": "La4Al2O9", "space_group": "P2_1/c", "property": "Bader charges", "method": {"name": "r²SCAN, with Bader's analysis of the density", "program": "our DFT code", "known_error": "In our tests on over 100 crystals, our DFT code's and VASP's mean charges of an element differed by 0.01 e in the median, and by about 0.3 e at most, in perchlorates, where our DFT code's match a calculation with all the electrons."}, "notes": ["Sites are numbered by element in the order of the structure's list, and are given only where an element's atoms differ by 0.05 e or more.", "A Bader charge is not an oxidation state: in a salt it's usually smaller, and in an alloy it also counts how the atoms share the space.", "Our own script averages the atoms' charges, and gives any maximum of the density on a bond between two like atoms of a non-metal or metalloid to those atoms.", "The remaining notes are on the crystal's structure and ground state.", "The gap in r²SCAN is typically 20 to 30% too narrow, by our tests."], "values": {"mean_charges_e": {"La": 2.17, "Al": 2.55, "O": -1.53}, "charges_of_unlike_sites_e": {"O1": -1.65, "O2": -1.37, "O3": -1.57, "O4": -1.57, "O5": -1.55, "O6": -1.54, "O7": -1.57, "O8": -1.56, "O9": -1.38}, "mean_basin_volumes_Å3": {"La": 19.2, "Al": 3.6, "O": 17.0}}, "structure": {"cell": {"a": 7.946, "b": 11.087, "c": 11.449, "beta": 109.82}, "sites": [["La", "4e", 0.0246, 0.0943, 0.2922], ["La", "4e", 0.1667, 0.6256, 0.5737], ["La", "4e", 0.3369, 0.1262, 0.9173], ["La", "4e", 0.4721, 0.5811, 0.188], ["Al", "4e", 0.1503, 0.1937, 0.6229], ["Al", "4e", 0.2721, 0.6957, 0.8689], ["O", "4e", 0.0633, 0.7392, 0.8778], ["O", "4e", 0.0703, 0.0079, 0.8981], ["O", "4e", 0.1374, 0.2284, 0.4708], ["O", "4e", 0.2029, 0.0445, 0.6748], ["O", "4e", 0.2694, 0.7172, 0.2388], ["O", "4e", 0.281, 0.2156, 0.2471], ["O", "4e", 0.279, 0.5443, 0.8268], ["O", "4e", 0.4146, 0.7336, 0.0172], ["O", "4e", 0.4252, 0, 0.1064]], "relaxed_in": "r²SCAN", "starting_structure": "a calculated one from the Materials Project"}, "ground_state": {"method": "r²SCAN", "program": "our DFT code", "energy_above_hull_meV_per_atom": 12, "magnetic_order": "none"}, "run_times": {"this_property": ["Our DFT code, r²SCAN single point with Bader charges (60 atoms, 48 k-points): 59 s on 16 vCPUs (AMD EPYC)."]}}